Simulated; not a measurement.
{"formula": "Ag2AlCr2S6", "space_group": "C2/m", "property": "plasma frequency and Fermi velocity", "method": {"name": "r²SCAN", "program": "The DFT code and BoltzTraP2 26.3.1", "known_error": "In our tests on 28 metals, its plasma frequencies missed the measured ones by 13% in the median and were mostly too high, most of all in the magnets Fe and FeSn, at 1.7 and 2.6 times the measured."}, "notes": ["BoltzTraP2 interpolated the bands from 368 irreducible k-points. The sums over the Fermi surface are at 300 K, without spin–orbit coupling. The plasma frequency is Drude's, unscreened. All electrons are taken to have one mean free path λ, which isn't calculated. Correlations that make electrons heavier are left out.", "These are the figures of the magnetic order that is given, and can change much with that order.", "The remaining notes are on the crystal's structure and ground state.", "r²SCAN can give a metal moments that are too large, or that the real one lacks, and can choose the wrong order."], "caution": "Some of these results are doubtful; see the notes after them.", "structure": {"cell": {"a": 6.083, "b": 10.142, "c": 7.535, "beta": 105.76}, "sites": [["Ag", "4g", 0, 0.1671, 0], ["Al", "2c", 0, 0, 0.5], ["Cr", "4h", 0, 0.3496, 0.5], ["S", "4i", 0.3915, 0, 0.6934], ["S", "8j", 0.1083, 0.1694, 0.3251]], "relaxed_in": "r²SCAN", "starting_structure": "a calculated one from the Alexandria database"}, "values": {"plasma_frequency_eV": 0.25, "rms_fermi_velocity_1e5_m_per_s": 1.03, "resistivity_times_mean_free_path_1e-16_ohm_m2": 938, "lowest_plasma_frequency_eV": 0.12, "highest_plasma_frequency_eV": 0.35, "resistivity_times_mean_free_path_along_best_axis_1e-16_ohm_m2": 525, "resistivity_times_mean_free_path_along_worst_axis_1e-16_ohm_m2": null}, "ground_state": {"method": "r²SCAN", "program": "dft", "energy_above_hull_meV_per_atom": 87, "magnetic_order": "antiferromagnetic", "kind_of_order_is_decided_in_this_method": false}, "notes_on_the_results": {"notes": ["The plasma frequency is 0.35 eV at 2° from a, 0.21 along b and 0.12 at 2° from the normal to the ab plane, with a root mean square of 0.25. On their own k-mesh, these sums have 0.044 states per eV and atom at the Fermi level.", "The resistivity times λ is 525 × 10⁻¹⁶ Ω m² along a, 1000 along b and 3100 normal to the ab plane, with a harmonic mean of 938. A product of over 999 isn't given as a value, since it is only rough, and the k-mesh's noise can make it far too low.", "A plasma frequency under 0.2 eV may be mostly the k-mesh's noise.", "In this method it has few carriers, whose number rests on a slight overlap of the bands, so these figures are only rough.", "The remaining notes are on the crystal's structure and ground state.", "The magnetic order is undecided, since the lowest states are too close to rank with confidence.", "The ground state's bands, in r²SCAN, touch or overlap only slightly, and that functional can close a real gap."]}, "run_times": {"this_property": ["r²SCAN single point with band energies, 5 runs (22 atoms, 240 k-points, spin-polarised): from 54 s (bands at 57 k-points) to 2.9 min (bands at 368 k-points) on 16 vCPUs (AMD EPYC), summing to 9.5 min.", "BoltzTraP2, band interpolation and Boltzmann transport, 3 runs (22 atoms, 8 bands): from 3 s (368 irreducible k-points) to 5 s (138 irreducible k-points) on 4 vCPUs (AMD EPYC), summing to 12 s.", "Together these used 2.5 vCPU-hours."]}}